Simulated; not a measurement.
{"formula": "MoPt", "space_group": "Pmma", "property": "relaxed structure and ground state", "method": {"name": "rev-vdW-DF2", "program": "VASP 6.6.1", "in_general": "The crystal is relaxed with density functional theory in VASP, a plane-wave PAW code, using rev-vdW-DF2, a nonlocal van der Waals functional, with spin. DFT starts from a learned potential's guess (PET-MAD or PET-OMat) where that lies near the starting structure, and from the starting structure too where the guess goes far. A few collinear magnetic orders are tried wherever a moment survives, and the relaxation keeps the starting symmetry unless such an order lowers it. All this is at 0 K, for perfectly ordered crystals, without zero-point energy, spin–orbit coupling or a Hubbard U. VASP gives the energies, forces and stresses, and our own optimiser moves the atoms and the cell, with the stress corrected for the finite cutoff."}, "values": {"volume_Å3_per_atom": 15.18, "density_g_per_cm3": 15.92, "formation_energy_eV_per_atom": -0.344, "band_gap_eV": 0.0, "magnetic_order": "none"}, "structure": {"cell": {"a": 4.483, "b": 2.738, "c": 4.945}, "sites": [["Mo", "2e", 0.25, 0, 0.1635], ["Pt", "2f", 0.25, 0.5, 0.6646]], "relaxed_in": "rev-vdW-DF2", "starting_structure": "a calculated one from the Materials Project", "before_relaxation": {"space_group": "Pmma", "cell": {"a": 4.477, "b": 2.734, "c": 4.958}, "sites": [["Mo", "2e", 0.25, 0, 0.1618], ["Pt", "2f", 0.25, 0.5, 0.6627]]}}, "notes_on_the_results": {"notes": ["Relaxed MoPt: space group Pmma, 4 atoms in the primitive cell, 15.18 Å³ per atom, 15.92 g/cm³", "Neighbours: Mo has 4 Mo (2 at 2.74 and 2 at 2.76 Å) and 8 Pt (4 at 2.76, 2 at 2.82 and 2 at 2.83 Å) [anticuboctahedron]. Pt has 4 Pt (2 at 2.74 and 2 at 2.77 Å) and 8 Mo (4 at 2.76, 2 at 2.82 and 2 at 2.83 Å) [anticuboctahedron].", "Formation energy: −0.344 eV per atom, from bcc Mo (space group Im-3m) and fcc Pt (space group Fm-3m).", "Magnetism: no moments. No lower state came from starting with parallel or opposed spins.", "Band gap (rev-vdW-DF2): none, so it is a metal. The density of states at the Fermi level, averaged over about 0.1 eV, is 0.83 per eV per atom."]}, "run_times": {"this_calculation": ["VASP, rev-vdW-DF2 single point, 9 runs (light settings): from 27 s (4 atoms, 384 k-points) to 2.6 min (8 atoms, 192 k-points, spin-polarised) on 16 vCPUs, summing to 10 min.", "The learned potential PET-OMat, finite-difference Hessian to precondition DFT's relaxation, 2 runs (4 atoms): 8 s each on 4 vCPUs (AMD EPYC).", "VASP, rev-vdW-DF2 relaxation, 2 runs (4 atoms, 3 steps): 2.2 min (320 k-points) and 4.4 min (1,800 k-points) on 16 vCPUs (AMD EPYC).", "VASP, rev-vdW-DF2 single point with band energies (4 atoms, 672 k-points, bands at 315 k-points): 84 s on 16 vCPUs (AMD EPYC).", "Together these used 4.8 vCPU-hours."]}}